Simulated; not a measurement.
{"formula": "Ba2Zn3Al4Sn", "space_group": "P-4m2", "property": "optical response and colour of a metal", "method": {"name": "r²SCAN", "program": "dft", "known_error": "In our tests on 21 metals, its reflectance near 633 nm missed the measured one by 4 percentage points in the median, but by 19 to 28 in copper, TiN and AuAl₂, and in an earlier test by 38 in VN."}, "notes": ["The spectrum is that of independent particles, without local fields or spin–orbit coupling. The free electrons' damping isn't calculated, but taken as 0.1 eV. The transitions between bands are smeared by 0.1 eV, and their lifetimes, which would smooth peaks and dips, are left out.", "A reflectance is a flat surface's at normal incidence, and the colour is that of its mirror reflection in daylight. They and ε are means over polarisations. The film is free-standing and has that mean ε, and the sunlight is AM1.5G. The sphere is far smaller than the wavelength, and a value for a range is a mean over photon energy.", "The lowest plasmon is taken as the first energy at which ε₁ rises through zero with an ε₂ under 2, or under 5 if that zero is sharp. The strongest peak of energy loss can lie far higher. Over 8 eV ε₁ often grazes zero, so the plasmon can be many eV wide, and another zero could have counted. Its energy hasn't been tested against measurement."], "structure": {"cell": {"a": 4.531, "c": 11.352}, "sites": [["Ba", "2g", 0, 0.5, 0.254], ["Zn", "1a", 0, 0, 0], ["Zn", "2g", 0, 0.5, 0.6262], ["Al", "1c", 0.5, 0.5, 0.5], ["Al", "1d", 0, 0, 0.5], ["Al", "2g", 0, 0.5, 0.8594], ["Sn", "1b", 0.5, 0.5, 0]], "relaxed_in": "r²SCAN", "starting_structure": "a calculated one from the Alexandria database"}, "values": {"unscreened_plasma_energy_of_free_electrons_eV": 4.13, "least_unscreened_plasma_energy_over_polarisations_eV": 2.82, "polarisation_of_plasmon_and_onset": "across c", "lowest_plasmon_eV": 11.5, "interband_onset_eV": null, "reflectance_percent": {"450 nm": 59, "550 nm": 56, "633 nm": 56, "650 nm": 55}, "permittivity_at_633_nm": {"ε1": 1.9, "ε2": 26}, "interband_ε2": {"0.5 eV": 59, "0.75 eV": 37, "1 eV": 20, "1.25 eV": 17, "1.5 eV": 21, "2 eV": 25, "3 eV": 16, "5 eV": 5.4}, "colour_CIELAB": {"L*": 80, "a*": 1, "b*": -2, "C*": 2}, "sunlight_absorbed_by_an_opaque_piece_percent": 41, "daylight_through_a_10_nm_film_percent": 19, "width_of_hyperbolic_range_eV": 0.0, "absorption_of_a_small_sphere_in_water_um2_per_um3": {"400 to 700 nm": 12, "700 to 1350 nm": 6.2}, "mean_interband_ε2_from_800_to_2500_nm": 27}, "ground_state": {"method": "r²SCAN", "program": "dft", "energy_above_hull_meV_per_atom": 59, "magnetic_order": "none"}, "notes_on_the_results": {"notes": ["The free electrons' plasma energy is 4.13 eV (4.6 across c and 2.8 along c). The plasmon is given for light polarised across c, where the crystal conducts best. That polarisation's ε₁ first rises through zero at 1.31 eV, but with an ε₂ of 16 that is too damped to count as a plasmon. The lowest zero that is sharp, or has little loss, is the plasmon at 11.50 eV.", "Up to 8 eV, the mean ε₂ of the transitions between bands has a local peak of 26 at 2.0 eV. For light polarised across c, the ε₂ of the transitions between bands is already over 1 at 0.3 eV, the lowest energy that is looked at, so no onset is given. A clear window, in which it stays under 1 just above the plasmon, is looked for only where the plasmon lies under 5 eV.", "At 633 nm, depending on the polarisation, it reflects 59% across c and 51% along c, a contrast of 8 points.", "Between 0.5 and 5 eV, a small sphere of it in water absorbs with its most prominent peak at 1.28 eV, where its cross-section for each volume is 7.6 μm² per μm³ and ε is −1.9 + 16i for the polarisation that absorbs most. By 5 eV that cross-section has risen further, to 97. The sphere's plasmon needs ε₁ near −3.5 and a small ε₂.", "From 2.00 eV to 2.53 eV, ε₁ is negative for one polarisation and positive for another, and that is the widest of several such stretches. But to count as hyperbolic it has to be larger in size than ε₂ in both, and no such range is 0.05 eV wide. Within that stretch it comes nearest at 2.25 eV, where ε is −2.8 + 25i across c and 2.2 + 19i along c."]}, "run_times": {"this_property": ["r²SCAN single point with independent-particle optics (10 atoms, 256 k-points, 128-point k-mesh for the optics, 118 bands, k·p interpolation between the k-points): 78 s on 4 vCPUs (AMD EPYC)."]}}